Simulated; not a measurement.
{"formula": "C10H8CaF4O6", "space_group": "C2/c", "property": "spin–orbit splittings at the band edges", "method": {"name": "r²SCAN with spin–orbit coupling", "program": "dft", "known_error": "In our tests on 11 semiconductors with no atom heavier than tellurium, r²SCAN's split-off energies were typically 5% under the measured ones (in Carrier and Wei, arXiv:cond-mat/0403409), while its gaps are usually too narrow, and its spin splittings have had only one test against measurement (Sakano et al., arXiv:1205.3005)."}, "notes": ["The bands, and so the gap, were made self-consistent with spin–orbit coupling, with no atom moved.", "The crystal has an inversion, which with time reversal keeps every level twofold, so no band's spins are split.", "Coordinates of k are in the reciprocal axes of the conventional cell.", "The remaining notes are on the crystal's structure and ground state.", "The gap in r²SCAN+rVV10 is typically 20 to 30% too narrow, by our tests."], "caution": "The crystal's structure or ground state is in some doubt; see the notes after the results.", "structure": {"cell": {"a": 10.352, "b": 17.666, "c": 7.601, "beta": 100.83}, "sites": [["Ca", "4e", 0, 0.0305, 0.25], ["H", "8f", 0.1786, 0.1012, 0.5351], ["H", "8f", 0.1362, 0.4555, 0.5096], ["H", "8f", 0.126, 0.3596, 0.5783], ["H", "8f", 0.1792, 0.4317, 0.7402], ["C", "8f", 0.129, 0.2287, 1.0338], ["C", "8f", 0.1461, 0.0998, 0.8976], ["C", "8f", 0.179, 0.2999, 0.0833], ["C", "8f", 0.1993, 0.1772, 0.9499], ["C", "8f", 0.1818, 0.4123, 0.6048], ["O", "8f", 0.0922, 0.0638, 0.0066], ["O", "8f", 0.1564, 0.0743, 0.7469], ["O", "8f", 0.1841, 0.0992, 0.4078], ["F", "8f", 0.0094, 0.2114, 1.0626], ["F", "8f", 0.1056, 0.3474, 0.1592]], "relaxed_in": "r²SCAN+rVV10", "starting_structure": "a measured one from the Crystallography Open Database"}, "values": {"r²SCAN_gap_without_the_coupling_eV": 3.58, "r²SCAN_gap_with_the_coupling_eV": 3.58, "valence_top_at": "zone-boundary point k = (0, 1, 0)", "conduction_bottom_at": "zone-boundary point k = (0, 1, 0)", "valence_spin_splitting_meV": 0, "valence_spin_splitting_coefficient_α_eV_Å": 0, "conduction_spin_splitting_meV": 0, "conduction_spin_splitting_coefficient_α_eV_Å": 0}, "ground_state": {"method": "r²SCAN+rVV10", "program": "dft", "energy_above_hull_meV_per_atom": 318, "magnetic_order": "none"}, "notes_on_the_results": {"notes": ["Without the coupling, neither edge is a threefold level that lies clear of the other bands, so no split-off energy is given.", "The remaining notes are on the crystal's structure and ground state.", "The crystal's relaxation moved far from the starting structure.", "Its volume ends 8% smaller than in the measured structure from which it began."]}, "run_times": {"this_property": ["r²SCAN single point, 2 runs (58 atoms): 8 s (16 k-points) and 17 s (75 k-points) on 16 vCPUs (AMD EPYC).", "r²SCAN single point with band energies, 2 runs (58 atoms, 16 k-points): 10 s (bands at 5 k-points) and 30 s (bands at 48 k-points) on 16 vCPUs.", "r²SCAN+SOC single point with band energies (58 atoms, 16 k-points, with a search for the band edges over many further k-points): 35 s on 16 vCPUs (AMD EPYC).", "Together these used 27 vCPU-minutes."]}}